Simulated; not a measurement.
{"material": "P4/mmm TiAlN₂(001) [rock salt (100)] on Pbcn Mo₂C(101)", "family": "joints between two conductors", "design": {"substrate": "Mo2C", "film": "TiAlN2", "fit": 1}, "method": "One abrupt interface between two stoichiometric slabs in vacuum, at 0 K, with the film strained to the substrate. Indices are on the axes of each space group's standard setting. Each crystal was relaxed beforehand in r²SCAN+rVV10 in VASP. The learned potential PET-MAD ranked its faces and endings, and with D3 chose the arrangement, and but for magnetic metals and some other magnets set the film's thinning and inner displacements and each slab's far face, which DFT holds as they are. r²SCAN+rVV10 in our DFT code (PAW, 480 eV, dipole correction) relaxed up to 6 Å on each side of the interface, and the same atoms of each slab alone, for up to three pairs of endings. The values are those of the pair with the highest work of separation less the cost of its two cuts, which is the potential's less what the bare slabs gain in DFT.", "check_against_measurements": {"summary": "The works were compared with published values for 30 pairs. The 6 pairs of solid elements, whose values rest on estimated surface energies, were 0.27 J/m² off (root mean square), but the 24 of a metal on a carbide, nitride or boride, mostly measured as liquid drops and then raised by 28% (the median by which the solid metals' calculated surface energies exceed their liquids' measured surface tensions), were 1.3 J/m² too high on average, and their differences hardly beat predicting none (1.15 against 1.26 J/m²). The work functions of 41 faces, nearly all of elements, were 0.31 eV off, and 0.11 eV too low on average. Works between other compounds, and the distance, are unchecked. About a fifth of the library was added after this comparison: most of its magnets, ordered alloys and semimetals, every crystal of over 24 atoms, and those with Pr, Nd or a noble gas.", "properties": {"work of separation": {"bar": "missed, with an error in a change of 1.18 J/m², against a bar of 0.45 and 1.44 for predicting no change", "least_change_taken_as_resolved": "1.45 J/m²"}, "contact potential": {"bar": "missed, with an error in a change of 0.41 eV, against a bar of 0.30 and 0.82 for predicting no change", "least_change_taken_as_resolved": "0.45 eV"}}}, "warnings": ["Under this face, TiAlN₂'s ordered cell has planes with unlike shares of Al and Ti, where a random alloy's are alike. So its bare levels and the values belong to this ordering and ending, and needn't be the alloy's.", "TiAlN₂ is a small ordered cell, which stands for a crystal whose mixed atoms are usually disordered.", "Nothing tests how far the two crystals would react in time, or whether this interface could be grown. Other faces, endings or oxygen contents can give very different values."], "substrate": {"formula": "Mo2C", "space_group": "Pbcn", "lattice_lengths_A": [4.721, 6.046, 5.207], "face": "(101)", "cells_in_the_ending": 1, "outer_planes_before_relaxing": "Mo₂C₂, Mo₂ at 0.6 Å, Mo₂C₂ at 1.9 Å, Mo₂ at 2.3 Å", "on_the_relaxed_bare_face": "each element's outermost atom lies at a depth of 0.0 Å for C and 0.2 Å for Mo", "bare_work_function_eV": 4.34}, "film": {"formula": "TiAlN2", "space_group": "P4/mmm", "lattice_lengths_A": [2.923, 2.923, 4.207], "face": "(001)", "cells_in_the_ending": 1, "outer_planes_before_relaxing": "TiN, AlN at 2.1 Å", "on_the_relaxed_bare_face": "each element's outermost atom lies at a depth of 0.0 Å for N, 0.0 Å for Ti and 2.1 Å for Al", "note": "The lattice lengths are the unstrained crystal's, and the bare levels the strained film's.", "bare_work_function_eV": 1.69}, "fit": "10 cells of TiAlN₂(001) on 2 of Mo₂C(101), with [100] along [010], in 85.0 Å² and 204 atoms; the film is strained by +3.4% and −3.8% in the plane and +0.3% along its normal", "values": {"work_of_separation_J_per_m2": 3.8, "shortest_distance_across_A": 2.11, "contact_potential_eV": -2.65}, "standard_errors": {}, "definitions": {"work_of_separation_J_per_m2": "The energy to part the interface into two relaxed slabs, with the film still strained.", "shortest_distance_across_A": "The shortest distance between an atom of the substrate and one of the film.", "contact_potential_eV": "The film's work function less the substrate's, on the bare faces that join."}, "search": ["the learned potential PET-MAD, with D3's dispersion, relaxed 48 placings of 6 pairs of endings, and has a work of separation of 3.88 J/m² for this one", "Mo₂C ends, before relaxing and in one cell of its face, in Mo₂C₂, Mo₂ at 0.6 Å, Mo₂C₂ at 1.9 Å, Mo₂ at 2.3 Å", "TiAlN₂ ends, before relaxing and in one cell of its face, in TiN, AlN at 2.1 Å", "TiAlN₂'s indices are on its ordered cell's axes, and its (001) is the (100) face of its parent rock salt"], "other_endings": ["in the same DFT with Mo₂C ending in MoC₂, Mo₂ at 0.5 Å, Mo₂C₂ at 1.9 Å, Mo₂ at 2.3 Å (the cut goes through a plane of Mo₂C₂, and leaves it partly filled, with MoC₂), which ranks 0.51 J/m² behind: contact potential −2.76 eV and work of separation 3.39 J/m², with a bare work function of 4.46 eV for Mo₂C and Ti–C nearest across (its joined cell's furthest atom, of N, moved 0.47 Å)", "in the same DFT with Mo₂C ending in Mo, Mo₂C₂ at 1.3 Å, Mo₂ at 1.7 Å, Mo₂C₂ at 3.1 Å (the cut goes through a plane of Mo₂C₂, and leaves it partly filled, with Mo), which ranks 0.75 J/m² behind: contact potential −2.35 eV and work of separation 3.15 J/m², with a bare work function of 4.04 eV for Mo₂C and N–Mo nearest across (its joined cell's furthest atom, of Mo, moved 1.34 Å; less sure, for a rearranged joined cell)"], "bonding": "shortest distance across 2.11 Å (Ti–C, the film's atom first); contacts within 1.17 times their covalent radii and 0.7 Å of both atoms' shortest: Ti–C 5.9 per nm² at 2.11–2.67 Å, N–Mo 9.4 per nm² at 2.12–2.42 Å, Ti–Mo 17.6 per nm² at 2.66–2.87 Å", "structure": {"cell_A": [[6.046, 0.0, 0.0], [0.0, 14.057, 0.0], [0.0, 0.0, 38.4]], "symbols": "Mo Mo C C Mo Mo Mo Mo C C Mo Mo Mo Mo C C Mo Mo Mo Mo C C Mo Mo Mo Mo C C Mo Mo Mo Mo C C Mo Mo Mo Mo C C Mo Mo Mo Mo C C Mo Mo Mo Mo C C Mo Mo Mo Mo C C Mo Mo Mo Mo C C Mo Mo Mo Mo C C Mo Mo Mo Mo C C Mo Mo Mo Mo C C Mo Mo Al N Ti N Al N Ti N Al N Ti N Al N Ti N Al N Ti N Al N Ti N Al N Ti N Al N Ti N Al N Ti N Al N Ti N Al N Ti N Al N Ti N Al N Ti N Al N Ti N Al N Ti N Al N Ti N Al N Ti N Al N Ti N Al N Ti N Al N Ti N Al N Ti N Al N Ti N Al N Ti N Al N Ti N Al N Ti N Al N Ti N Al N Ti N Al N Ti N Al N Ti N Al N Ti N", "substrate_atoms": 84, "positions_from_the_learned_potential_A": [[2.27, 2.81, 7.66], [5.37, 3.0, 7.74], [3.88, 1.52, 7.52], [5.33, 5.01, 7.79], [5.18, 0.01, 8.18], [2.4, 0.2, 8.3], [3.73, 4.96, 9.21], [0.73, 4.92, 9.32], [2.27, 3.47, 9.54], [0.73, 6.98, 9.54], [0.69, 2.04, 9.78], [3.79, 1.98, 9.81], [2.28, 6.82, 11.0], [5.29, 6.83, 11.03], [3.77, 5.37, 11.26], [5.3, 1.88, 11.31], [5.32, 3.96, 11.56], [2.28, 3.92, 11.58], [3.76, 1.74, 12.73], [0.74, 1.71, 12.77], [2.28, 0.28, 13.03], [0.74, 3.79, 13.03], [0.74, 5.87, 13.29], [3.76, 5.84, 13.33], [2.26, 3.62, 14.54], [5.29, 3.62, 14.55], [3.77, 2.18, 14.89], [5.3, 5.7, 14.76], [5.33, 0.79, 15.12], [2.26, 0.74, 15.12], [3.76, 5.57, 16.19], [0.72, 5.55, 16.24], [2.24, 4.08, 16.55], [0.74, 0.6, 16.66], [0.73, 2.65, 17.03], [3.7, 2.6, 16.98], [2.21, 0.16, 18.14], [5.3, 0.38, 18.17], [3.77, 6.29, 18.15], [5.21, 2.58, 18.43], [5.27, 4.73, 18.37], [2.24, 4.94, 18.44], [2.27, 9.84, 7.66], [5.37, 10.03, 7.74], [3.88, 8.55, 7.52], [5.33, 12.04, 7.79], [5.18, 7.04, 8.18], [2.4, 7.23, 8.3], [3.73, 11.99, 9.21], [0.73, 11.95, 9.32], [2.27, 10.5, 9.54], [0.73, 14.01, 9.54], [0.69, 9.07, 9.78], [3.79, 9.01, 9.81], [2.28, 13.85, 11.0], [5.29, 13.86, 11.03], [3.77, 12.4, 11.26], [5.3, 8.91, 11.31], [5.32, 10.99, 11.56], [2.28, 10.95, 11.58], [3.76, 8.77, 12.73], [0.74, 8.74, 12.77], [2.28, 7.31, 13.03], [0.74, 10.82, 13.03], [0.74, 12.9, 13.29], [3.76, 12.87, 13.33], [2.33, 10.67, 14.37], [5.3, 10.68, 14.48], [3.79, 9.19, 14.74], [5.31, 12.77, 14.77], [5.35, 7.78, 14.99], [2.29, 7.74, 15.06], [3.74, 12.61, 16.17], [0.74, 12.6, 16.26], [2.26, 11.12, 16.31], [0.78, 7.61, 16.55], [0.74, 9.7, 16.62], [3.77, 9.65, 16.74], [2.26, 7.76, 18.09], [5.38, 7.61, 18.06], [3.77, 12.88, 18.21], [5.34, 9.56, 18.15], [5.33, 11.51, 18.25], [2.29, 11.36, 18.33], [2.27, 10.99, 30.79], [3.77, 9.59, 30.88], [3.78, 9.59, 28.72], [2.27, 10.99, 28.72], [2.27, 10.99, 26.64], [3.78, 9.59, 26.64], [3.78, 9.58, 24.5], [2.27, 10.98, 24.54], [2.26, 10.97, 22.32], [3.78, 9.57, 22.4], [3.83, 9.57, 19.93], [2.27, 11.01, 20.4], [2.27, 8.18, 30.79], [3.77, 6.78, 30.88], [3.78, 6.77, 28.72], [2.27, 8.18, 28.72], [2.27, 8.18, 26.64], [3.78, 6.77, 26.64], [3.78, 6.8, 24.53], [2.27, 8.19, 24.57], [2.26, 8.2, 22.27], [3.77, 6.79, 22.45], [3.77, 6.65, 20.24], [2.28, 8.13, 20.25], [2.27, 5.37, 30.79], [3.77, 3.96, 30.88], [3.78, 3.96, 28.72], [2.27, 5.37, 28.72], [2.27, 5.37, 26.64], [3.78, 3.96, 26.64], [3.77, 3.99, 24.57], [2.26, 5.39, 24.6], [2.26, 5.38, 22.48], [3.77, 3.99, 22.59], [3.78, 3.84, 20.46], [2.26, 5.29, 20.55], [2.27, 2.56, 30.79], [3.77, 1.15, 30.88], [3.78, 1.15, 28.72], [2.27, 2.56, 28.72], [2.27, 2.56, 26.64], [3.78, 1.15, 26.64], [3.77, 1.12, 24.57], [2.26, 2.56, 24.61], [2.26, 2.55, 22.57], [3.76, 1.12, 22.57], [3.78, 1.28, 20.34], [2.26, 2.55, 20.69], [2.27, 13.8, 30.79], [3.77, 12.4, 30.88], [3.78, 12.4, 28.72], [2.27, 13.8, 28.72], [2.27, 13.8, 26.64], [3.78, 12.4, 26.64], [3.78, 12.38, 24.53], [2.27, 13.78, 24.6], [2.26, 13.81, 22.44], [3.77, 12.41, 22.45], [3.77, 12.53, 20.3], [2.26, 13.91, 20.43], [5.29, 10.99, 30.79], [0.75, 9.59, 30.88], [0.75, 9.59, 28.72], [5.29, 10.99, 28.72], [5.29, 10.99, 26.64], [0.75, 9.59, 26.64], [0.75, 9.58, 24.51], [5.29, 10.98, 24.55], [5.3, 10.98, 22.33], [0.75, 9.57, 22.39], [0.72, 9.57, 19.93], [5.28, 11.07, 20.39], [5.29, 8.18, 30.79], [0.75, 6.78, 30.88], [0.75, 6.77, 28.72], [5.29, 8.18, 28.72], [5.29, 8.18, 26.64], [0.75, 6.77, 26.64], [0.75, 6.8, 24.53], [5.29, 8.19, 24.57], [5.29, 8.19, 22.3], [0.75, 6.79, 22.45], [0.75, 6.65, 20.21], [5.28, 8.08, 20.32], [5.29, 5.37, 30.79], [0.75, 3.96, 30.88], [0.75, 3.96, 28.72], [5.29, 5.37, 28.72], [5.29, 5.37, 26.64], [0.75, 3.96, 26.64], [0.76, 3.99, 24.58], [5.29, 5.39, 24.59], [5.29, 5.38, 22.46], [0.76, 4.0, 22.59], [0.74, 3.86, 20.45], [5.28, 5.27, 20.49], [5.29, 2.56, 30.79], [0.75, 1.15, 30.88], [0.75, 1.15, 28.72], [5.29, 2.56, 28.72], [5.29, 2.56, 26.64], [0.75, 1.15, 26.64], [0.76, 1.12, 24.57], [5.29, 2.55, 24.62], [5.29, 2.55, 22.65], [0.77, 1.11, 22.57], [0.74, 1.26, 20.32], [5.29, 2.54, 20.85], [5.29, 13.8, 30.79], [0.75, 12.4, 30.88], [0.75, 12.4, 28.72], [5.29, 13.8, 28.72], [5.29, 13.8, 26.64], [0.75, 12.4, 26.64], [0.75, 12.38, 24.53], [5.29, 13.78, 24.59], [5.29, 13.82, 22.44], [0.75, 12.41, 22.45], [0.75, 12.54, 20.24], [5.28, 13.92, 20.44]], "relaxed_positions_A": [[2.27, 2.81, 7.66], [5.37, 3.0, 7.74], [3.88, 1.52, 7.52], [5.33, 5.01, 7.79], [5.18, 0.01, 8.18], [2.4, 0.2, 8.3], [3.73, 4.96, 9.21], [0.73, 4.92, 9.32], [2.27, 3.47, 9.54], [0.73, 6.98, 9.54], [0.69, 2.04, 9.78], [3.79, 1.98, 9.81], [2.28, 6.82, 11.0], [5.29, 6.83, 11.03], [3.77, 5.37, 11.26], [5.3, 1.88, 11.31], [5.32, 3.96, 11.56], [2.28, 3.92, 11.58], [3.76, 1.74, 12.73], [0.74, 1.71, 12.77], [2.28, 0.28, 13.03], [0.74, 3.79, 13.03], [0.74, 5.87, 13.29], [3.76, 5.84, 13.33], [2.29, 3.66, 14.54], [5.32, 3.61, 14.55], [3.77, 2.2, 14.9], [5.29, 5.7, 14.75], [5.34, 0.8, 15.1], [2.28, 0.75, 15.12], [3.78, 5.61, 16.22], [0.72, 5.55, 16.24], [2.28, 4.12, 16.56], [0.75, 0.59, 16.66], [0.74, 2.65, 16.95], [3.72, 2.6, 16.99], [2.21, 0.15, 18.16], [5.29, 0.41, 18.14], [3.72, 6.35, 18.16], [5.33, 2.58, 18.4], [5.26, 4.72, 18.37], [2.24, 4.98, 18.45], [2.27, 9.84, 7.66], [5.37, 10.03, 7.74], [3.88, 8.55, 7.52], [5.33, 12.04, 7.79], [5.18, 7.04, 8.18], [2.4, 7.23, 8.3], [3.73, 11.99, 9.21], [0.73, 11.95, 9.32], [2.27, 10.5, 9.54], [0.73, 14.01, 9.54], [0.69, 9.07, 9.78], [3.79, 9.01, 9.81], [2.28, 13.85, 11.0], [5.29, 13.86, 11.03], [3.77, 12.4, 11.26], [5.3, 8.91, 11.31], [5.32, 10.99, 11.56], [2.28, 10.95, 11.58], [3.76, 8.77, 12.73], [0.74, 8.74, 12.77], [2.28, 7.31, 13.03], [0.74, 10.82, 13.03], [0.74, 12.9, 13.29], [3.76, 12.87, 13.33], [2.33, 10.68, 14.36], [5.29, 10.69, 14.47], [3.79, 9.19, 14.75], [5.32, 12.77, 14.77], [5.34, 7.79, 15.01], [2.31, 7.73, 15.06], [3.74, 12.62, 16.19], [0.75, 12.58, 16.27], [2.28, 11.13, 16.31], [0.81, 7.61, 16.57], [0.72, 9.71, 16.61], [3.81, 9.67, 16.75], [2.27, 7.9, 18.13], [5.38, 7.6, 18.03], [3.75, 12.87, 18.2], [5.37, 9.54, 18.18], [5.31, 11.51, 18.27], [2.28, 11.3, 18.36], [2.23, 10.99, 30.88], [3.73, 9.59, 30.97], [3.74, 9.59, 28.81], [2.23, 10.99, 28.8], [2.23, 10.99, 26.72], [3.74, 9.59, 26.72], [3.74, 9.58, 24.58], [2.23, 10.98, 24.62], [2.23, 10.97, 22.37], [3.75, 9.58, 22.45], [3.81, 9.58, 19.98], [2.24, 10.99, 20.45], [2.23, 8.18, 30.88], [3.73, 6.77, 30.97], [3.74, 6.77, 28.81], [2.23, 8.18, 28.8], [2.23, 8.18, 26.72], [3.74, 6.77, 26.72], [3.74, 6.8, 24.61], [2.23, 8.19, 24.65], [2.23, 8.2, 22.32], [3.74, 6.78, 22.51], [3.75, 6.68, 20.25], [2.25, 8.15, 20.32], [2.23, 5.37, 30.88], [3.73, 3.96, 30.97], [3.74, 3.96, 28.81], [2.23, 5.37, 28.8], [2.23, 5.37, 26.72], [3.74, 3.96, 26.72], [3.73, 3.98, 24.64], [2.23, 5.39, 24.67], [2.22, 5.38, 22.52], [3.72, 3.99, 22.62], [3.72, 3.87, 20.44], [2.22, 5.3, 20.59], [2.23, 2.56, 30.88], [3.73, 1.15, 30.97], [3.74, 1.15, 28.81], [2.23, 2.56, 28.8], [2.23, 2.56, 26.72], [3.74, 1.15, 26.72], [3.73, 1.12, 24.64], [2.23, 2.55, 24.67], [2.21, 2.54, 22.59], [3.72, 1.11, 22.6], [3.73, 1.26, 20.32], [2.22, 2.55, 20.71], [2.23, 13.8, 30.88], [3.73, 12.4, 30.97], [3.74, 12.4, 28.81], [2.23, 13.8, 28.8], [2.23, 13.8, 26.72], [3.74, 12.4, 26.72], [3.74, 12.38, 24.6], [2.23, 13.78, 24.67], [2.22, 13.82, 22.47], [3.74, 12.41, 22.5], [3.72, 12.5, 20.29], [2.21, 13.91, 20.46], [5.25, 10.99, 30.88], [0.71, 9.59, 30.97], [0.72, 9.59, 28.81], [5.25, 10.99, 28.8], [5.25, 10.99, 26.72], [0.72, 9.59, 26.72], [0.72, 9.58, 24.59], [5.25, 10.98, 24.62], [5.27, 10.98, 22.37], [0.72, 9.57, 22.45], [0.69, 9.57, 19.98], [5.26, 11.05, 20.43], [5.25, 8.18, 30.88], [0.71, 6.77, 30.97], [0.72, 6.77, 28.81], [5.25, 8.18, 28.8], [5.25, 8.18, 26.72], [0.72, 6.77, 26.72], [0.72, 6.8, 24.61], [5.25, 8.19, 24.64], [5.26, 8.19, 22.37], [0.72, 6.78, 22.5], [0.72, 6.67, 20.21], [5.25, 8.1, 20.4], [5.25, 5.37, 30.88], [0.71, 3.96, 30.97], [0.72, 3.96, 28.81], [5.25, 5.37, 28.8], [5.25, 5.37, 26.72], [0.72, 3.96, 26.72], [0.72, 3.98, 24.64], [5.25, 5.39, 24.66], [5.25, 5.37, 22.51], [0.72, 3.99, 22.62], [0.68, 3.87, 20.43], [5.24, 5.3, 20.54], [5.25, 2.56, 30.88], [0.71, 1.15, 30.97], [0.72, 1.15, 28.81], [5.25, 2.56, 28.8], [5.25, 2.56, 26.72], [0.72, 1.15, 26.72], [0.72, 1.12, 24.64], [5.25, 2.55, 24.67], [5.25, 2.54, 22.66], [0.72, 1.12, 22.61], [0.68, 1.26, 20.25], [5.23, 2.55, 20.84], [5.25, 13.8, 30.88], [0.71, 12.4, 30.97], [0.72, 12.4, 28.81], [5.25, 13.8, 28.8], [5.25, 13.8, 26.72], [0.72, 12.4, 26.72], [0.72, 12.38, 24.6], [5.25, 13.79, 24.66], [5.26, 13.82, 22.47], [0.72, 12.41, 22.5], [0.73, 12.51, 20.24], [5.25, 13.9, 20.48]], "largest_force_eV_per_A": 0.068}, "run_times": ["structure search with the learned potential PET-MAD and D3 (204 atoms): 378 s on 16 vCPUs (Intel Xeon).", "r²SCAN+rVV10 relaxation of a slab in our DFT code, 7 runs (84 to 204 atoms): 136 to 1,114 s each on 16 vCPUs (AMD EPYC, Intel Xeon).", "r²SCAN+rVV10 single point of a slab in our DFT code, 7 runs (84 to 204 atoms): 47 to 387 s each on 16 vCPUs (AMD EPYC)."]}